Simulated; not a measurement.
{"formula": "Sc4Mg2Zr", "space_group": "Cmmm", "property": "magnetic ground state among collinear orders", "method": {"name": "r²SCAN", "program": "dft", "known_error": "On metals with no moment on V to Ni or in an f shell in our tests, it told rightly whether a magnet has a net moment or is an antiferromagnet in 4 of 7, gave moments to 7 of 18 that have no magnetic order, and made weak magnets' moments several times too large. Its competing phases and elements may have used any of our builds. Put on one zero, their energies agreed within 0.13 meV per atom in nine of ten, but about one magnetic run in fifty ended in another state."}, "notes": ["The moments are spins alone, and a site's is that within a sphere whose radius is about 0.4 of its atom's shortest bond.", "A label such as Sc1 counts that element's sites, in the structure's order."], "caution": "Some of these results are doubtful; see the notes after them.", "values": {"magnetic_order": "antiferromagnetic", "kind_of_order_is_decided_in_this_method": true, "net_moment_μB_per_formula_unit": 0.0, "site_moments_μB": {"Sc1": [0.15, -0.15], "Sc2": [0.48, -0.48]}, "list_of_orders": [{"order": "another order (0.4 μB on only half of the Sc)", "energy_meV_per_magnetic_atom": -3.1}, {"order": "parallel spins", "energy_meV_per_magnetic_atom": 0}, {"order": "spins opposed in none of the Sc2–Sc2 pairs at 3.19 Å and all at 7.66 Å (0.4 μB on only half of the Sc)", "energy_meV_per_magnetic_atom": 4.3}]}, "structure": {"cell": {"a": 3.248, "b": 32.882, "c": 3.215}, "sites": [["Sc", "4i", 0, 0.0688, 0], ["Sc", "4j", 0, 0.3598, 0.5], ["Mg", "4i", 0, 0.2098, 0], ["Zr", "2c", 0.5, 0, 0.5]], "relaxed_in": "r²SCAN", "starting_structure": "a calculated one from the Alexandria database"}, "ground_state": {"method": "r²SCAN", "program": "dft", "energy_above_hull_meV_per_atom": 103}, "notes_on_the_results": {"notes": ["By their coarse meshes of k-points, the list's energies can be several meV off.", "Spins are parallel out to 7.25 Å, and opposed in all of the Sc2–Sc2 pairs at 7.40 Å and in all at 8.07 Å. That leaves out the Sc atoms with smaller moments. The spins form alternating (010) layers, 7.2 to 9.2 Å apart. DFT often gives a metal weak moments that the real one lacks, so this one's may not be real.", "This is the lowest state found from 19 collinear starts. The list's distances and energies, per magnetic atom, are from rougher runs with fewer k-points, on the structure relaxed from parallel spins. The order that ends lowest has none of Sc2–Sc2 at 3.19 Å, all of Sc1–Sc1 at 4.64 Å and all of Sc2–Sc2 at 7.66 Å opposed. With the two compared states relaxed and with the full k-points, this state lies 14.2 meV per magnetic atom below parallel spins. The order that is lowest in the list ends 11.3 meV per magnetic atom above this one. The list leaves out further states, from +11.9 up. The atoms that count as magnetic here are half of the Sc.", "This order ends lower than any in the list, after a relaxation that strains the crystal by up to 3.4%."]}}